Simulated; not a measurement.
{"material": "rutile TiO₂ with 2 Ga for Ti and 2 Ta for Ti in 8 formula units, in the lowest arrangement found, stress-free", "wanted": "its permittivity, soft modes and gap, as a capacitor's dielectric", "series": ["rutile TiO₂ with 2 M for Ti and 2 Ta for Ti in 8 formula units, in the lowest arrangement found, stress-free: M changes", "rutile TiO₂ with 2 Ga for Ti in 8 formula units, made neutral, in the lowest arrangement found, stress-free: what makes it neutral changes", "rutile TiO₂ with 2 Ga for Ti and 2 M for Ti in 8 formula units, in the lowest arrangement found, stress-free: M changes", "rutile TiO₂ with n times 1 Ga for Ti and 1 Ta for Ti, in the lowest arrangement found, stress-free: the share changes"], "method": "Plane-wave PAW DFT in VASP 6.6.1 (a patched build, r10), at 0 K and without spin, in a neutral periodic cell, Ti₄Ga₂Ta₂O₁₆. It has a cutoff of 600 eV, mostly the GW potentials, a correction for Pulay stress, and 16 k-points, moved a quarter of a step off Γ. The learned potential PET-MAD relaxed all 30 distinct arrangements of the added and missing atoms. It then searched for distortions from 204 shaken starts, and PBEsol relaxed its lowest 6 minima and went on from the lowest. The arrangements had two searches, of which the second and longer favoured symmetric ones, and replaced the first only if PBEsol put it 3 meV per formula unit lower. As the cell repeats, its added Ta and Ga atoms form an endless network of sites under 4.7 Å apart. Each functional relaxed the atoms and the lattice itself, and went on downhill wherever a vibration at Γ was unstable, alone or with a strain, whose stiffness was taken from the learned potential. So only distortions with this cell's period were tried. Force constants are by central differences: along all 69 directions in PBEsol, and along the soft and polar ones (12 in r²SCAN+rVV10 and 12 in the LDA) in the others, with PBEsol's between the rest. Optical permittivities and Born charges are by perturbation theory, which VASP doesn't have for meta-GGAs. So each permittivity that is labelled r²SCAN+rVV10 has that functional's structure and forces, but PBEsol's optical part and Born charges on that structure. For fields of 1 MV/cm, the atoms are relaxed at fixed strain under the field's forces on their zero-field Born charges, with the symmetry that the field leaves. Gaps are on a finer mesh through Γ. A hybrid's is for the r²SCAN+rVV10 structure, as PBEsol's gap there plus the hybrid's change from it on a coarse mesh. The dielectric-dependent hybrid is PBE0 with its share of exact exchange set to 1 over PBEsol's mean optical permittivity there. In r²SCAN+rVV10 the force on an atom of Ga has a numerical ripple as it crosses the real-space grid. That was measured by sliding the whole crystal rigidly, at one k-point, and taken off the force constants, though some of it remains in the structure and in the values in a field. ", "definitions": "Permittivities are relative and at fixed strain, for one domain with classical ions at 0 K, and have no part from moving walls, hopping defects or carriers. a, b and c are the conventional axes of the ideal rutile structure, as this cell deforms them. Where it shears them, values along a, b and c are along the three perpendicular directions that lie nearest to them. A mean is a third of the trace. A numerical range is for every force constant being 0.1 eV/Å² stiffer or softer, and a permittivity is given as over a value where a direction that carries a dipole is too flat to resolve. The permittivity between two fields is the change in electric displacement over the change in field, each applied to the relaxed cell. An axis's soft mode is the lowest transverse vibration that gives at least a tenth of the ions' permittivity along it, or else the one that gives most. Where several give about a tenth, a slight change in the forces can change which that is. A negative frequency is an imaginary one. A polar distortion is one that allows a polarisation which the ions on their ideal sites wouldn't, and may be only a dopant's off-centring. Shifts are from the nearest ideal sites, less the anions' mean shift. Their polarisation has no part from the electrons, and includes that of the atoms that move around a dopant or vacancy, which isn't ferroelectricity. Space groups hold within 0.012 Å, and coordinations are Hoppe's effective ones. A cell's framework is the bonds of the cations on Ti's sites, up to 1.3 times each one's mean length. The cell counts as its phase while it keeps most of the ideal framework's bonds, gains few others, and keeps roughly its shape, so it may be tilted, distorted, or rebuilt around a dopant.", "known_errors": ["Against measurements, where the first method is judged by marks that were set beforehand. In these checks alone, a cell with any polar distortion counts as having a 1/ε of 0, since none of the measured crystals is ferroelectric.", "1/ε of rutile, anatase, SnO₂ and GeO₂ at room temperature, in r²SCAN+rVV10, PBEsol and the LDA: 7 values are off by a mean 27%, 31% and 21%, or with signs −23%, −31% and −19% (mark 20%). That misses.", "1/ε of rutile, titanates and BaZrO₃ under 50 K, in r²SCAN+rVV10, PBEsol and the LDA: 6 values are off by a mean 32%, 49% and 31%, or with signs −27%, −49% and −2.7% (mark 20%). That misses.", "1/ε between undoped oxides or their axes, in r²SCAN+rVV10, PBEsol and the LDA: 20 changes are off by 23%, 24% and 26% of their mean size (mark 50%); the sign is right in 20, 20 and 20 of 20 (mark 80%). That passes. Scored again afterwards, with each polar cell's own permittivity: 20 changes are off by 24%, 26% and 26% of their mean size; the sign is right in 20, 19 and 20 of 20.", "1/ε with doping or alloying, in rutile, perovskites and MgO, where Al in rutile has only a sign, in r²SCAN+rVV10, PBEsol and the LDA: 7 changes are off by 132%, 122% and 136% of their mean size (mark 50%); the sign is right in 8, 5 and 7 of 10 (mark 80%). That misses. Scored again afterwards, with each polar cell's own permittivity: 7 changes are off by 62%, 72% and 63% of their mean size; the sign is right in 8, 6 and 7 of 10.", "SrTiO₃'s permittivity between ±1 MV/cm at room temperature, from a fit that is probably extrapolated, and which of two directions in rutile a field lowers more, in r²SCAN+rVV10, PBEsol and the LDA: 1 value is off by 39%, 54% and 17%, or with signs 39%, 54% and 17% (mark 30%); the sign is right in 1, 1 and 1 of 1 (mark 100%). That misses.", "Undoped oxides' soft modes at room temperature, in r²SCAN+rVV10, PBEsol and the LDA: 11 values are off by a mean 17%, 27% and 15%, or with signs −14%, −27% and −9% (mark 15%). That misses.", "Undoped oxides' lattice constants at room temperature, in r²SCAN+rVV10, PBEsol and the LDA: 12 values are off by a mean 0.2%, 0.3% and 1.2%, or with signs −0.2%, −0.3% and −1.2% (mark 0.5%). That passes.", "Undoped oxides' optical permittivity, which for the first method is PBEsol's on its structure, in r²SCAN+rVV10, PBEsol and the LDA: 7 values are off by a mean 15%, 16% and 15%, or with signs 15%, 16% and 15% (mark 10%). That misses.", "Undoped oxides' gaps, mostly optical ones, in HSE06, the dielectric-dependent hybrid, r²SCAN+rVV10, PBEsol and the LDA: 18 values are off by a mean 8%, 6%, 29%, 42% and 40%, or with signs −2.6%, 3.0%, −29%, −42% and −40% (mark 10%); 11 changes are off by 38%, 20%, 38%, 48% and 43% of their mean size (mark 50%); the sign is right in 10, 11, 10, 9 and 10 of 11 (mark 80%). That passes.", "Undoped rutile TiO₂ is much too soft here. Its permittivity in r²SCAN+rVV10 is about 270 along a and 440 along c, against a measured 90 and 167 at room temperature, and 115 and 251 at 4 K (Samara and Peercy). So it probably turns polar too readily with strain or dopants. In PBEsol even the stress-free crystal distorts, by its vibration at (½, ½, ¼), which the real one doesn't.", "A ferroelectric cell's permittivity is that of one frozen domain. So a dopant or strain that makes it more polar can lower it here, and yet raise it at room temperature, by bringing the Curie point nearer. No such permittivity has a check against measurements.", "A finer k-mesh moved a soft mode's force constant by up to 0.1 eV/Å² in rutile, anatase and SrTiO₃, which is about 3% of a permittivity of 100, and 30% of one of 1,000. Equivalent axes can differ by as much. Four cases were repeated whole on finer meshes, which moved their gaps by under 1%.", "In the first 63 repeats in Quantum ESPRESSO, with other potentials, PBEsol's 1/ε differed by a median 3%. Soft crystals differed more: KTaO₃'s permittivity was about 330 here and 2,500 there, and BaO's 109 and 75.", "A doped cell is one arrangement, and not an average over them. So the arrangement, and the cell's shape, can decide the sign of a change, and of a trend with the share.", "The learned potential slightly favours polar forms. Of the first 135 cells that were searched again from another seed, two ended lower, by 1 and 4 meV per formula unit. "], "doubts": ["Some of these results are doubtful; see the notes after them."], "static_permittivity_along_a_b_c": {"r²SCAN+rVV10": [168, 168, 63.8], "PBEsol": [225, 225, 77.1], "LDA": [129, 129, 63.1]}, "mean_static_permittivity": {"r²SCAN+rVV10": 133, "PBEsol": 176, "LDA": 107}, "principal_static_permittivities": {"r²SCAN+rVV10": [63.8, 67.9, 267], "PBEsol": [76.4, 89.6, 362], "LDA": [63.1, 64.5, 193]}, "optical_permittivity_along_a_b_c": {"PBEsol on the r²SCAN+rVV10 structure": [5.98, 5.98, 6.76], "PBEsol": [5.95, 5.95, 6.76], "LDA": [6.0, 6.0, 6.79]}, "along b (the most polarisable axis in PBEsol)": {"static_permittivity's_numerical_range": {"r²SCAN+rVV10": [144, 220], "PBEsol": [187, 294], "LDA": [117, 145]}, "permittivity_between_fields_of_±1_MV_per_cm": {"r²SCAN+rVV10": 116, "PBEsol": 142, "LDA": 106}, "polarisation_gained_in_each_field_uC_per_cm2": {"r²SCAN+rVV10": [9.75, 10.63], "PBEsol": [10.64, 14.28], "LDA": [9.3, 9.3]}, "energy_stored_in_each_field_J_per_cm3": {"r²SCAN+rVV10": [4.24, 4.52], "PBEsol": [4.41, 4.55], "LDA": [4.25, 4.25]}}, "soft_mode_along_a_b_c_per_cm": {"r²SCAN+rVV10": [49, 49, 116], "PBEsol": [42, 42, 108], "LDA": [55, 55, 117]}, "its_share_of_the_ions'_permittivity": {"r²SCAN+rVV10": [0.59, 0.59, 0.3], "PBEsol": [0.65, 0.65, 0.35], "LDA": [0.52, 0.52, 0.26]}, "the_cell's_lowest_and_highest_optical_vibration_per_cm": {"PBEsol": [27, 849]}, "gap_eV": {"r²SCAN+rVV10": 2.48, "PBEsol": 2.05, "LDA": 2.03, "HSE06": 3.71, "dielectric-dependent hybrid": 3.59}, "dielectric-dependent_hybrid's_share_of_exact_exchange": 0.16, "space_group": {"r²SCAN+rVV10": "Cm, with a polar distortion", "PBEsol": "Cm, with a polar distortion", "LDA": "Imm2, whose arrangement is itself polar"}, "a_b_c_A": {"r²SCAN+rVV10": [4.617, 4.617, 2.986], "PBEsol": [4.631, 4.631, 2.979], "LDA": [4.591, 4.591, 2.958]}, "angles_deg": {"r²SCAN+rVV10": [90.0, 90.0, 90.4], "PBEsol": [90.0, 90.0, 90.4], "LDA": [90.0, 90.0, 90.3]}, "volume_per_formula_unit_A3": {"r²SCAN+rVV10": 31.82, "PBEsol": 31.95, "LDA": 31.17}, "mean_polar_shift_of_Ti_along_a_b_c_A": {"r²SCAN+rVV10": [0.004, 0.004, 0.037], "PBEsol": [0.015, 0.015, 0.038], "LDA": [0.0, 0.0, 0.036]}, "polarisation_of_the_ions'_shifts_by_formal_charges_uC_per_cm2": {"r²SCAN+rVV10": 4.8, "PBEsol": 5.4, "LDA": 4.8}, "what_explains_them_in_r²SCAN+rVV10": {"by_element": {"Ta": {"mean_bond_A": 1.978, "shortest_bond_A": 1.95, "coordination": 6.0, "largest_shift_A": 0.06, "mean_PBEsol_born_charge_along_a_b_c_e": [7.23, 7.23, 7.9]}, "Ti": {"mean_bond_A": 1.951, "shortest_bond_A": 1.863, "coordination": 5.8, "largest_shift_A": 0.14, "mean_PBEsol_born_charge_along_a_b_c_e": [5.58, 5.58, 6.73]}, "Ga": {"mean_bond_A": 1.983, "shortest_bond_A": 1.941, "coordination": 5.9, "largest_shift_A": 0.05, "mean_PBEsol_born_charge_along_a_b_c_e": [4.02, 4.02, 4.06]}, "O": {"largest_shift_A": 0.03, "mean_PBEsol_born_charge_along_a_b_c_e": [-2.8, -2.8, -3.18]}}, "framework's_bonds": {"ideal": 48, "lost": 0, "new": 0}, "valence_edge": {"over_the_mean_potential_at_the_oxygen_cores_eV": 122.74, "elements'_shares": {"O": 0.99}}, "conduction_edge": {"over_the_mean_potential_at_the_oxygen_cores_eV": 125.22}}, "changes": {"from": "rutile TiO₂, stress-free", "1000 over the mean static permittivity": {"r²SCAN+rVV10": 4.4, "PBEsol": 3.6, "LDA": 5.3, "methods_agree_on_the_sign": "yes"}, "the permittivity between fields of ±1 MV/cm along the most polarisable axis": {"r²SCAN+rVV10": -188.0, "PBEsol": -273.0, "LDA": -166.0, "methods_agree_on_the_sign": "yes"}, "the gap, in eV": {"r²SCAN+rVV10": 0.27, "PBEsol": 0.18, "LDA": 0.19, "HSE06": 0.31, "dielectric-dependent hybrid": 0.59, "methods_agree_on_the_sign": "yes"}}, "r²SCAN+rVV10_structure": {"cell_A": [[4.602, 4.602, 0.0], [4.632, -4.632, 0.0], [-4.617, 0.015, -5.972]], "fractional_positions": {"Ta": "0.3766 0.8765 0.7531; 0.2456 0.2460 0.4920", "Ti": "0.1156 0.6142 0.2285; 0.9903 0.9905 0.9810; 0.7504 0.7498 0.4996; 0.5115 0.5105 0.0210", "Ga": "0.8724 0.3729 0.7457; 0.6294 0.1299 0.2598", "O": "0.3767 0.1806 0.7533; 0.3767 0.5727 0.7533; 0.0541 0.7499 0.4999; 0.4454 0.7497 0.4995; 0.1242 0.3226 0.2484; 0.1242 0.9258 0.2484; 0.1986 0.5008 0.0017; 0.8745 0.0672 0.7493; 0.8745 0.6821 0.7493; 0.5527 0.2514 0.5027; 0.9496 0.2514 0.5028; 0.6260 0.4331 0.2521; 0.3024 0.0011 0.0022; 0.6996 0.0012 0.0024; 0.6260 0.8190 0.2521; 0.8033 0.5010 0.0020"}}, "notes_on_the_results": {"doubts": ["In r²SCAN+rVV10 and PBEsol a vibration that carries a dipole is so soft that the static permittivity along b (the most polarisable axis in PBEsol) is uncertain by more than 20%.", "The cell has a polar distortion in r²SCAN+rVV10 and PBEsol but not in the LDA, so their static permittivities may lie on opposite sides of a polar instability.", "In PBEsol a field of 1 MV/cm seems to switch the cell to another polarisation or form, which may even lie slightly lower, so the permittivity between the fields includes that jump, and may not be reversible.", "In r²SCAN+rVV10, PBEsol and the LDA the cell is polar, so its permittivity may be a frozen ferroelectric's, and far from that at room temperature."]}, "run_times": ["a search with the learned potential PET-MAD, 3 runs (24 atoms): 84 to 101 s each on 16 vCPUs (AMD EPYC).", "a search with the learned potential PET-MAD, 3 runs (24 atoms): 83 to 130 s each on 32 vCPUs (AMD EPYC, Intel Xeon).", "PBEsol relaxation in VASP, 19 runs (24 atoms): 67 to 605 s each on 16 vCPUs (AMD EPYC, Intel Xeon).", "PBEsol forces on displaced atoms in VASP, 10 runs (24 atoms): 585 to 1,408 s each on 16 vCPUs (AMD EPYC, Intel Xeon).", "r²SCAN+rVV10 relaxation in VASP, 4 runs (24 atoms): 734 to 1,957 s each on 16 vCPUs (AMD EPYC, Intel Xeon).", "PBEsol permittivity and Born charges by perturbation theory in VASP, 3 runs (24 atoms): 585 to 1,189 s each on 16 vCPUs (AMD EPYC).", "r²SCAN+rVV10 forces on displaced atoms in VASP, 7 runs (24 atoms): 832 to 1,159 s each on 16 vCPUs (AMD EPYC, Intel Xeon).", "r²SCAN+rVV10 forces on a crystal that slides across the grid in VASP, 2 runs (24 atoms): 694 to 1,062 s each on 16 vCPUs (Intel Xeon).", "r²SCAN+rVV10 relaxation under constant forces in VASP, 5 runs (24 atoms): 949 to 1,667 s each on 16 vCPUs (AMD EPYC, Intel Xeon).", "r²SCAN+rVV10 levels on a fine mesh in VASP (24 atoms): 562 s on 16 vCPUs (AMD EPYC).", "PBEsol relaxation under constant forces in VASP, 2 runs (24 atoms): 519 to 723 s each on 16 vCPUs (AMD EPYC).", "PBEsol levels on a fine mesh in VASP, 4 runs (24 atoms): 188 to 366 s each on 16 vCPUs (AMD EPYC, Intel Xeon).", "LDA relaxation in VASP, 3 runs (24 atoms): 104 to 760 s each on 16 vCPUs (AMD EPYC).", "LDA forces on displaced atoms in VASP, 4 runs (24 atoms): 137 to 869 s each on 16 vCPUs (AMD EPYC).", "LDA permittivity and Born charges by perturbation theory in VASP (24 atoms): 918 s on 16 vCPUs (AMD EPYC).", "LDA relaxation under constant forces in VASP (24 atoms): 504 s on 16 vCPUs (AMD EPYC).", "LDA levels on a fine mesh in VASP (24 atoms): 412 s on 16 vCPUs (AMD EPYC).", "HSE06 single point in VASP, 3 runs (24 atoms): 1,214 to 2,725 s each on 32 vCPUs (AMD EPYC, Intel Xeon).", "dielectric-dependent hybrid single point in VASP (24 atoms): 962 s on 32 vCPUs (AMD EPYC)."]}